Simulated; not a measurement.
{"formula": "BaIrZn3", "space_group": "Imma", "property": "relaxed structure and formation energy", "method": {"name": "r²SCAN", "program": "dft", "known_error": "On alloys and other crystals with few anions or none in our tests, it missed measured formation enthalpies by 0.05 eV per atom and volumes by 1.5% on average. Its competing phases and elements may have used one too. Put on one zero, their energies agreed within 0.13 meV per atom in nine of ten, but about one magnetic run in fifty ended in another state."}, "notes": ["The values with spin–orbit coupling rest on a further run, with no atom moved. All the others leave it out.", "The hull is built from a list of measured and predicted phases of these elements, in the same method. Most of those were relaxed by a learned potential and then loosely by DFT, which in a few left the potential's cell as it was.", "In our tests the cohesive energies of 22 transition metals missed by 0.4 eV per atom on average, and a compound carries its elements' errors in proportion.", "The states at the Fermi level are averaged over about 0.1 eV.", "A label such as Zn1 counts that element's sites, in the structure's order.", "The formation energy is relative to bcc Ba, fcc Ir and hcp Zn."], "values": {"formation_energy_eV_per_atom": -0.406, "energy_above_hull_meV_per_atom": 0, "cohesive_energy_eV_per_atom": 3.12, "band_gap_eV": 0.0, "states_at_fermi_level_per_eV_per_atom": 0.37, "unenhanced_sommerfeld_coefficient_mJ_per_K2_per_mol_of_atoms": 0.87, "density_g_per_cm3": 7.76, "volume_Å3_per_atom": 22.49, "magnetic_order": "none", "formation_energy_with_spin_orbit_eV_per_atom": -0.401, "band_gap_with_spin_orbit_eV": 0.0, "states_at_fermi_level_with_spin_orbit_per_eV_per_atom": 0.37, "dimensions_of_bonding": 3, "is_polar": false, "nearest_neighbours_Å": {"Ir–Zn": 2.44, "Ba–Zn": 3.44}, "neighbours": {"Ba": "12 Zn (5 at 3.44, 6 at 3.50 and 1 at 3.58 Å)", "Ir": "6 Zn (2 at 2.44 and 4 at 2.45 Å) [octahedron, angles 74 to 106°]", "Zn1": "2 Ir at 2.44 Å (158° apart), 4 Zn at 2.93 Å and 4 Ba (1 at 3.44, 2 at 3.50 and 1 at 3.58 Å)", "Zn2": "2 Ir at 2.45 Å (163° apart), 2 Zn at 2.93 Å and 4 Ba (2 at 3.44 and 2 at 3.50 Å) [2 more Zn at 3.35 Å]"}, "shortest_distances_of_other_pairs_Å": {"Ba–Ir": 3.81}, "lowest_mixture_of_other_formulas": [{"formula": "Ba3Ir2Zn7", "space_group": "I4/mmm", "share_of_atoms": 0.4, "formation_energy_eV_per_atom": -0.312, "structure_is_from": "Alexandria"}, {"formula": "BaIr2Zn3", "space_group": "Cmcm", "share_of_atoms": 0.4, "formation_energy_eV_per_atom": -0.351, "structure_is_from": "Alexandria"}, {"formula": "BaZn5", "space_group": "Cmcm", "share_of_atoms": 0.2, "formation_energy_eV_per_atom": -0.26, "structure_is_from": "the Materials Project"}], "energy_above_that_mixture_meV_per_atom": -88}, "structure": {"cell": {"a": 6.695, "b": 9.573, "c": 7.018}, "sites": [["Ba", "4e", 0, 0.25, 0.4223], ["Ir", "4a", 0, 0, 0], ["Zn", "4e", 0, 0.25, 0.9327], ["Zn", "8g", 0.25, 0.5375, 0.25]], "relaxed_in": "r²SCAN", "before_relaxation": {"source": "a calculated one from the Open Quantum Materials Database", "space_group": "Imma", "cell": {"a": 6.725, "b": 9.68, "c": 7.119}, "sites": [["Ba", "4e", 0, 0.25, 0.4237], ["Ir", "4a", 0, 0, 0], ["Zn", "4e", 0, 0.25, 0.9358], ["Zn", "8g", 0.25, 0.5359, 0.25]]}}, "notes_on_the_results": {"notes": ["DFT reaches this structure both by itself and after a learned potential has taken the relaxation's first steps. No distortion of lower symmetry was looked for, except any that an order of spins or orbitals brings, so the crystal may be unstable against one.", "Another structure of this formula, one from OQMD in space group Imma too but with its atoms arranged differently, lies 12 meV per atom above the crystal.", "No lower state came from starting with parallel spins."]}, "run_times": {"relaxation_and_ground_state": ["The learned potential PET-MAD, first guess at the structure, which DFT may not use (10 atoms): 16 s on 4 vCPUs (AMD EPYC).", "r²SCAN single point, 6 runs (10 atoms): from 11 s (144 k-points, light settings) to 28 s (400 k-points) on 4 vCPUs (AMD EPYC), summing to 1.7 min.", "r²SCAN relaxation, 2 runs (10 atoms): 14 s (400 k-points, 4 steps) and 15 s (192 k-points, 7 steps) on 16 vCPUs (AMD EPYC).", "r²SCAN relaxation (10 atoms, 4×4×4 k-mesh, 4 steps): 12 s on 4 vCPUs (AMD EPYC).", "r²SCAN single point with band energies (10 atoms, 192 k-points, bands at 176 k-points): 18 s on 16 vCPUs (AMD EPYC).", "r²SCAN single point with density of states (10 atoms, 75 k-points, 600-point k-mesh for the density of states): 11 s on 16 vCPUs (AMD EPYC).", "r²SCAN+SOC single point with density of states (10 atoms, 75 k-points, 600-point k-mesh for the density of states): 25 s on 16 vCPUs (AMD EPYC).", "Together these used 31 vCPU-minutes."]}}